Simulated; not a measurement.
{"formula": "Ca2MnSb2", "space_group": "Cmc2_1", "property": "relaxed structure and formation energy", "method": {"name": "r²SCAN+rVV10", "program": "dft"}, "notes": ["A learned potential took the relaxation's first steps, and DFT finished it. No distortion of lower symmetry was looked for, except any that an order of spins or orbitals brings, so the crystal may be unstable against one.", "The values with spin–orbit coupling rest on a further run, with no atom moved and the spins started along c. All the others leave it out.", "The hull is built from a list of measured and predicted phases of these elements, in the same method. Most of those were relaxed by a learned potential and then loosely by DFT, which in a few left the potential's cell as it was.", "In our tests the cohesive energies of 22 transition metals missed by 0.4 eV per atom on average, and a compound carries its elements' errors in proportion.", "A label such as Ca1 counts that element's sites, in the structure's order.", "Its gap is called direct or indirect in the zone of the magnetic cell, which is twice as large as the crystal's primitive cell and folds its bands.", "Without a U, the gap in r²SCAN+rVV10 of a compound with moments on an open d shell can be several times too narrow.", "With spin–orbit coupling a gap in r²SCAN+rVV10 is usually too narrow, so it needn't be nearer the real one than the gap without.", "r²SCAN+rVV10 can choose the wrong magnetic order, or give one to a crystal that really has none."], "values": {"formation_energy_eV_per_atom": -0.95, "energy_above_hull_meV_per_atom": 13, "cohesive_energy_eV_per_atom": 3.65, "band_gap_eV": 0.82, "gap_is_direct": false, "least_direct_gap_eV": 1.04, "density_g_per_cm3": 4.39, "volume_Å3_per_atom": 28.66, "magnetic_order": "antiferromagnetic", "kind_of_order_is_decided_in_this_method": true, "net_moment_μB_per_formula_unit": 0.0, "formation_energy_with_spin_orbit_eV_per_atom": -0.949, "band_gap_with_spin_orbit_eV": 0.71, "dimensions_of_bonding": 3, "is_polar": true, "nearest_neighbours_Å": {"Mn–Sb": 2.72, "Ca–Sb": 3.1}, "neighbours": {"Ca1": "5 Sb (1 at 3.10, 2 at 3.18 and 2 at 3.19 Å), 4 Mn (2 at 3.24 and 2 at 3.63 Å) and 3 Ca (2 at 3.80 and 1 at 3.85 Å) [1 more Sb at 3.77 Å]", "Ca2": "5 Sb (2 at 3.18, 1 at 3.23 and 2 at 3.26 Å), 3 Mn (1 at 3.65 and 2 at 3.85 Å) and 1 Ca at 3.85 Å", "Mn": "4 Sb (2 at 2.72, 1 at 2.81 and 1 at 2.86 Å) and 5 Ca (2 at 3.24, 2 at 3.63 and 1 at 3.65 Å)", "Sb1": "2 Mn at 2.72 Å (114° apart) and 4 Ca (1 at 3.10, 2 at 3.18 and 1 at 3.23 Å) [1 more Ca at 3.77 Å]", "Sb2": "2 Mn at 2.81 and 2.86 Å (119° apart) and 6 Ca (2 at 3.18, 2 at 3.19 and 2 at 3.26 Å)"}, "lowest_mixture_of_other_formulas": [{"formula": "Ca21Mn4Sb18", "space_group": "C2/c", "share_of_atoms": 0.717, "formation_energy_eV_per_atom": -1.117, "structure_is_from": "the Materials Project"}, {"formula": "CaMn2Sb2", "space_group": "P-3m1", "share_of_atoms": 0.25, "formation_energy_eV_per_atom": -0.624, "structure_is_from": "the Materials Project"}, {"formula": "Mn", "share_of_atoms": 0.033}], "energy_above_that_mixture_meV_per_atom": 7}, "structure": {"cell": {"a": 4.572, "b": 16.886, "c": 7.425}, "sites": [["Ca", "4a", 0, 0.0237, 0], ["Ca", "4a", 0, 0.2026, 0.3206], ["Mn", "4a", 0, 0.4063, 0.1561], ["Sb", "4a", 0, 0.1707, 0.7494], ["Sb", "4a", 0, 0.434, 0.7833]], "relaxed_in": "r²SCAN+rVV10", "before_relaxation": {"source": "a calculated one from the Alexandria database", "space_group": "Cmc2_1", "cell": {"a": 4.616, "b": 16.943, "c": 7.476}, "sites": [["Ca", "4a", 0, 0.0228, 0], ["Ca", "4a", 0, 0.2035, 0.3205], ["Mn", "4a", 0, 0.4072, 0.156], ["Sb", "4a", 0, 0.17, 0.7474], ["Sb", "4a", 0, 0.4329, 0.7826]]}}, "notes_on_the_results": {"notes": ["The formation energy is relative to fcc Ca, antiferromagnetic δ-Mn (lower in r²SCAN+rVV10 than its usual form) and rhombohedral Sb.", "The crystal lies 13 meV per atom above another structure of this formula, one from our own calculations in space group Ibam. That structure has a formation energy of −0.963 eV per atom and 28.4 Å³ per atom, and is listed with 10 atoms in its primitive cell. On its own mesh of k-points, that structure's gap is 0.9 eV in r²SCAN+rVV10 (a full calculation may find another magnetic order, and a gap that differs by about 1 eV)."], "on_the_method": {"known_error": "On compounds with a large volume per atom in our tests, it missed measured formation enthalpies by 0.06 eV per atom and volumes by 1.7% on average. Its competing phases and elements may have used any of our builds. Put on one zero, their energies agreed within 0.13 meV per atom in nine of ten, but about one magnetic run in fifty ended in another state."}}, "run_times": {"relaxation_and_ground_state": ["The learned potential PET-OMat, first guess at the structure, which DFT may not use (10 atoms): 10 s on 4 vCPUs (AMD EPYC).", "r²SCAN+rVV10 single point, 3 runs (10 atoms, spin-polarised): from 17 s to 20 s (both of those: 48 k-points, light settings) on 4 vCPUs (AMD EPYC), summing to 55 s.", "r²SCAN+rVV10 single point, 9 runs (spin-polarised): from 9 s (20 atoms, 24 k-points, light settings) to 26 s (20 atoms, 72 k-points) on 16 vCPUs (AMD EPYC), summing to 2.1 min.", "r²SCAN+rVV10 relaxation, 2 runs (spin-polarised): 22 s (10 atoms, 80 k-points, 5 steps) and 28 s (20 atoms, 36 k-points, 4 steps) on 16 vCPUs (AMD EPYC).", "r²SCAN+rVV10 single point with band energies, 4 runs (20 atoms, spin-polarised): from 30 s (24 k-points, bands at 16 k-points) to 2.1 min (72 k-points, bands at 100 k-points) on 16 vCPUs (AMD EPYC), summing to 4.0 min.", "r²SCAN+rVV10+SOC single point with band energies, 2 runs (20 atoms, 24 k-points): 49 s (bands at 16 k-points) and 54 s (with a search for the band edges over many further k-points) on 16 vCPUs (AMD EPYC).", "Together these used 2.4 vCPU-hours."]}}